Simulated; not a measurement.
{"formula": "PtZnAl", "space_group": "Cmcm", "property": "relaxed structure and formation energy", "method": {"name": "r²SCAN", "program": "our DFT code", "known_error": "On alloys and other crystals with few anions or none in our tests, it missed measured formation enthalpies by 0.05 eV per atom and volumes by 1.5% on average. Its competing phases and elements may have used any of our builds. Put on one zero, their energies agreed within 0.13 meV per atom in nine of ten, but about one magnetic run in fifty ended in another state."}, "notes": ["A learned potential took the relaxation's first steps, and DFT finished it. No distortion of lower symmetry was looked for, except any that an order of spins or orbitals brings, so the crystal may be unstable against one.", "The values with spin–orbit coupling rest on a further run, with no atom moved. All the others leave it out. In our tests on six compounds, our DFT code and VASP differed by 0.01 eV per atom on average in the coupling's effect on the formation energy.", "The hull is built from a list of measured and predicted phases of these elements, in the same method. Most of those were relaxed by a learned potential and then loosely by DFT, which in a few left the potential's cell as it was.", "In our tests the cohesive energies of 22 transition metals missed by 0.4 eV per atom on average, and a compound carries its elements' errors in proportion.", "The states at the Fermi level are averaged over about 0.1 eV.", "The formation energy is relative to fcc Pt, hcp Zn and fcc Al.", "Our list of phases has no other structure of this formula, so none was compared."], "values": {"formation_energy_eV_per_atom": -0.686, "energy_above_hull_meV_per_atom": 111, "cohesive_energy_eV_per_atom": 4.27, "band_gap_eV": 0.0, "states_at_fermi_level_per_eV_per_atom": 0.28, "unenhanced_sommerfeld_coefficient_mJ_per_K2_per_mol_of_atoms": 0.66, "density_g_per_cm3": 10.69, "volume_Å3_per_atom": 14.89, "magnetic_order": "none", "formation_energy_with_spin_orbit_eV_per_atom": -0.668, "band_gap_with_spin_orbit_eV": 0.0, "states_at_fermi_level_with_spin_orbit_per_eV_per_atom": 0.28, "dimensions_of_bonding": 3, "is_polar": false, "nearest_neighbours_Å": {"Zn–Zn": 2.54, "Pt–Al": 2.61, "Pt–Zn": 2.61}, "neighbours": {"Pt": "4 Zn at 2.61 Å and 5 Al (2 at 2.61 and 3 at 2.65 Å)", "Zn": "2 Zn at 2.54 Å, 4 Pt at 2.61 Å and 6 Al (2 at 2.81 and 4 at 2.98 Å)", "Al": "5 Pt (2 at 2.61 and 3 at 2.65 Å) and 6 Zn (2 at 2.81 and 4 at 2.98 Å)"}, "shortest_distances_of_other_pairs_Å": {"Pt–Pt": 3.15, "Al–Al": 3.38}, "lowest_mixture_of_other_formulas": [{"formula": "Pt2Al3", "space_group": "P-3m1", "share_of_atoms": 0.556, "formation_energy_eV_per_atom": -1.083, "structure_is_from": "the Materials Project"}, {"formula": "PtZn3", "space_group": "I4/mmm", "share_of_atoms": 0.444, "formation_energy_eV_per_atom": -0.441, "structure_is_from": "the Materials Project"}], "energy_above_that_mixture_meV_per_atom": 111}, "structure": {"cell": {"a": 4.167, "b": 8.452, "c": 5.072}, "sites": [["Pt", "4c", 0, 0.3893, 0.25], ["Zn", "4a", 0, 0, 0], ["Al", "4c", 0, 0.7027, 0.25]], "relaxed_in": "r²SCAN", "before_relaxation": {"source": "a calculated one from the Alexandria database", "space_group": "Cmcm", "cell": {"a": 4.17, "b": 8.536, "c": 5.164}, "sites": [["Pt", "4c", 0, 0.3868, 0.25], ["Zn", "4a", 0, 0, 0], ["Al", "4c", 0, 0.7001, 0.25]]}}, "notes_on_the_results": {"notes": ["No lower state came from starting with parallel spins."]}, "run_times": {"relaxation_and_ground_state": ["The learned potential PET-MAD, first guess at the structure, which DFT may not use (6 atoms): 15 s on 4 vCPUs (Intel Xeon).", "Our DFT code, r²SCAN single point, 5 runs (6 atoms): from 9 s (480 k-points, light settings) to 15 s (960 k-points) on 4 vCPUs (Intel Xeon), summing to 59 s.", "Our DFT code, r²SCAN relaxation (6 atoms, 480 k-points, 6 steps): 19 s on 4 vCPUs (Intel Xeon).", "Our DFT code, r²SCAN relaxation (6 atoms, 960 k-points, 5 steps): 9 s on 16 vCPUs (Intel Xeon).", "Our DFT code, r²SCAN single point with band energies (6 atoms, 480 k-points, bands at 396 k-points): 7 s on 16 vCPUs (Intel Xeon).", "Our DFT code, r²SCAN single point with density of states (6 atoms, 300 k-points, 2,400-point k-mesh for the density of states): 19 s on 4 vCPUs (Intel Xeon).", "Our DFT code, r²SCAN+SOC single point with density of states (6 atoms, 300 k-points, 2,400-point k-mesh for the density of states): 29 s on 16 vCPUs (Intel Xeon).", "Together these used 19 vCPU-minutes."]}}